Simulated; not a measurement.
{"molecule": "HfMeF3", "what": "The cross section and rate for the ionisation of trifluoro(methyl)hafnium by electrons, with its polarisability, in the gas", "formula": "CH3F3Hf", "ligands": {"Me": "methyl"}, "about": "Each species is calculated as one molecule in vacuum, in its lowest form found. Molecules are chosen to fill series, and some have never been made.", "series": ["The ions of MMeF3, in the gas", "The ions of HfF3X, in the gas", "The ions of HfMeX3, in the gas", "The ions of HfMe₄₋ₙFₙ, in the gas", "The ions of HfMeFₙ, in the gas"], "method": {"structure": "The lowest form found of the neutral, a singlet, from starts that the learned potential OrbMol-v2 proposed. It was relaxed in ωB97X-D3(BJ), in PySCF.", "cross_section": "The binary-encounter-Bethe (BEB) model of Kim and Rudd (Phys. Rev. A 50, 3954), a formula with no fitted constant, on the binding and kinetic energies of Hartree–Fock orbitals from PySCF 2.15.1. Those are in def2-TZVP. The level with the largest share (100%) of the orbital that ωB97X-D3(BJ)'s ion lacks is moved to ωB97M-V's vertical ionisation energy, as is any that lies above that, and the others keep Hartree–Fock's energies, which are often too deep. The rates depend strongly on those levels, so they're rougher than the peak. It's the total over all the ions that a collision gives, but leaves out excitation followed by autoionisation. Orbitals of like energies are listed together. Atoms beyond Ne have that basis uncontracted, and SBKJC core potentials, after Huo and Kim (Chem. Phys. Lett. 319, 576). Ionisation from those cores is left out.", "on_G₀W₀'s_levels": "The same sum, on ωB97X-D3(BJ)'s orbitals in that basis, with their binding energies from PySCF's G₀W₀ (density-fitted, by analytic continuation), and with no level moved. Each estimates a band of the photoelectron spectrum, without spin–orbit coupling, though beyond about 20 eV a real band often breaks up into satellites. Levels that DFT puts deeper than 40 eV only keep DFT's energies, and are marked so. A level's make-up is Löwdin's, in the free atoms' orbitals.", "dipole_and_polarisability": "ωB97M-V without its VV10 term, in PySCF, with all electrons in x2c-TZVPPall and diffuse functions. The polarisability is the electronic part alone, from the dipole in small static fields."}, "checks_against_measurements": ["On 1 measured peak cross section of a transition metal's compound, BEB on Hartree–Fock's levels is off by 0.30 Å² (2.0%), but that is too few to judge. BEB on G₀W₀'s levels is off by 9.7%.", "The rates, and the cross sections away from the peak, aren't checked.", "On 23 measured first photoelectron bands of transition metals' compounds (mostly closed shells), G₀W₀ is off by a mean of 0.25 eV (2.6%) and at most 0.7 eV, which passes the limit of 5% that was set beforehand. Their deeper levels aren't checked.", "On 16 measured polarisabilities (of hydrides, halides, three metallocenes and OsO4), ωB97M-V is off by a mean of 0.31 Å³ (3.6%), which passes the limit of 6% that was set beforehand, as do its trends. It had no case like this one, so this counts as unchecked."], "vertical_ionisation_energy_eV": {"ωB97M-V": 11.02, "PBE0-D3(BJ)": 10.9, "r²SCAN-D4": 10.75, "B2GP-PLYP-D3(BJ)": 10.91, "CCSD(T)": 10.96}, "Hartree–Fock_orbitals_[binding_eV,kinetic_eV,electrons]": [[11.8, 30.6, 2, "moved to the ionisation energy"], [15.2, 26.3, 4], [17.3, 82.3, 8], [17.8, 78.0, 4], [18.4, 79.9, 6], [25.4, 33.1, 2], [41.0, 100.1, 4], [42.0, 103.1, 2], [46.6, 45.9, 2], [47.7, 50.6, 4], [83.2, 33.1, 2], [305.0, 435.9, 2], [715.1, 1013.4, 6]], "BEB_cross_section_Å²": {"12 eV": 0.104, "15 eV": 0.429, "20 eV": 1.73, "30 eV": 4.58, "50 eV": 7.37, "70 eV": 8.46, "100 eV": 8.84, "200 eV": 7.81, "500 eV": 5.01, "1000 eV": 3.16}, "its_peak": {"eV": 100, "Å²": 8.84}, "BEB_rate_coefficient_for_Maxwellian_electrons_m³_per_s": {"kT = 2 eV": {"value": 7.4e-17, "with_the_methods'_highest_and_lowest_ionisation_energies": [7.4e-17, 8.6e-17]}, "kT = 3 eV": {"value": 7.7e-16, "with_the_methods'_highest_and_lowest_ionisation_energies": [7.7e-16, 8.4e-16]}, "kT = 5 eV": {"value": 6.6e-15, "with_the_methods'_highest_and_lowest_ionisation_energies": [6.6e-15, 6.9e-15]}, "kT = 10 eV": {"value": 4.4e-14, "with_the_methods'_highest_and_lowest_ionisation_energies": [4.4e-14, 4.5e-14]}}, "on_G₀W₀'s_levels": {"G₀W₀_levels_[binding_eV,kinetic_eV,electrons,make-up]": [[11.0, 31.7, 2, "70% C 2p"], [14.4, 33.6, 4, "51% C 2p, 33% H 1s"], [15.1, 82.3, 8, "95% F 2p"], [15.6, 74.4, 4, "82% F 2p"], [16.2, 79.6, 6, "87% F 2p"], [22.3, 33.9, 2, "51% C 2s, 40% H 1s"], [35.9, 106.6, 6, "87% F 2s"], [42.7, 44.7, 6, "92% Hf 5p", "DFT's"], [74.5, 33.6, 2, "98% Hf 5s", "DFT's"], [279.1, 435.5, 2, "99% C 1s", "DFT's"], [673.5, 1012.9, 6, "100% F 1s", "DFT's"]], "BEB_cross_section_Å²": {"12 eV": 0.11, "15 eV": 0.496, "20 eV": 2.5, "30 eV": 5.75, "50 eV": 8.84, "70 eV": 10.0, "100 eV": 10.3, "200 eV": 9.01, "500 eV": 5.72, "1000 eV": 3.59}, "its_peak": {"eV": 96, "Å²": 10.3}, "BEB_rate_coefficient_for_Maxwellian_electrons_m³_per_s": {"kT = 2 eV": 9.3e-17, "kT = 3 eV": 1e-15, "kT = 5 eV": 8.7e-15, "kT = 10 eV": 5.5e-14}, "agreement": "Its first level, at 10.97 eV, is within 1% of ωB97M-V's vertical ionisation energy. Its peak is 17% above that on Hartree–Fock's levels, and its rate at kT = 3 eV is 32% above theirs."}, "in_ωB97M-V": {"dipole_moment_D": 1.03, "mean_polarisability_Å³": 7.41}, "atoms_in_ωB97X-D3(BJ)_Å": "Hf 0.000 0.000 0.000; C 1.107 -1.387 -1.304; H 2.128 -1.035 -1.490; H 0.614 -1.501 -2.276; H 1.178 -2.383 -0.852; F -1.695 -0.809 0.336; F -0.159 1.645 -0.955; F 1.033 0.190 1.593", "run_times": ["ωB97X-D3(BJ) relaxations of a neutral species, with its vibrations, and its single points in four functionals and with spin–orbit coupling, and its ions at that structure, its Hartree–Fock orbitals and its dipole in small fields, in PySCF (8 atoms): 512 s on 8 vCPUs (AMD EPYC).", "ωB97X-D3(BJ) single points of a neutral and its cation, with the neutral's Hartree–Fock orbitals and G0W0 levels, in PySCF (8 atoms): 24 s on 4 vCPUs (AMD EPYC)."]}